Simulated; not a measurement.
{"formula": "PdAu2", "space_group": "R-3m", "property": "band gap", "method": {"name": "HSE06, without phonons or spin–orbit coupling", "program": "dft", "known_error": "In our tests HSE06 closed several narrow gaps, of up to 0.3 eV, and an optical one of 0.75 eV. A zero can also be false where the real crystal has a lower symmetry."}, "structure": {"cell": {"a": 2.87, "c": 42.017}, "sites": [["Pd", "3a", 0, 0, 0], ["Pd", "3b", 0, 0, 0.5], ["Au", "6c", 0, 0, 0.1124], ["Au", "6c", 0, 0, 0.2788]], "relaxed_in": "r²SCAN", "starting_structure": "a calculated one from the Alexandria database"}, "values": {"band_gap_eV": 0.0, "band_gap_with_spin_orbit_eV": null}, "ground_state": {"method": "r²SCAN", "program": "dft", "energy_above_hull_meV_per_atom": 48, "band_gap_eV": 0.0, "band_gap_with_spin_orbit_eV": 0.0, "magnetic_order": "none"}, "notes_on_the_results": {"notes": ["HSE06 with spin–orbit coupling wasn't run, since so plain a metal would have no gap with it either.", "The remaining notes are on the crystal's structure and ground state.", "Another structure of this formula, one from Alexandria in space group C2/m, lies 42 meV per atom below the crystal."]}, "run_times": {"this_property": ["HSE06 single point with band energies (6 atoms, 196 k-points, bands at 7 k-points): 21 s on 16 vCPUs (AMD EPYC)."]}}